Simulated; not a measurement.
{"formula": "IrSe2Br12", "space_group": "C2/m", "property": "Mössbauer parameters", "of": {"nucleus": "193Ir"}, "method": {"name": "r²SCAN+rVV10", "program": "dft", "known_error": "These runs use the DFT code's usual PAW data, as the ground state did."}, "notes": ["The hyperfine field rests on the calculated magnetic order, leaves out its orbital and dipolar parts, which can be as large, and isn't given as a value. It has hardly been tested at this nucleus, and may be several times off.", "Spin–orbit coupling is left out, which can move the gradients at and beside Ir. In our tests it moved some heavy elements' by next to nothing, and Bi's in Bi₂Se₃ by over half.", "The gradients are those of the magnetic state, whose order, uneven filling of the orbitals or slight distortion can give a site a gradient or an asymmetry that the structure's symmetry forbids.", "The gradient at Ir depends on how its open d shell is filled, which spin–orbit coupling, left out here, can change. In our tests on four salts of Fe with nearly degenerate d orbitals, the splittings were mostly 1.6 to 3 times too large.", "Where the asymmetry is near 1, the signs and Vzz's axis say little.", "The remaining notes are on the crystal's structure and ground state.", "Without a U, the gap in r²SCAN+rVV10 of a compound with moments on an open d shell can be several times too narrow.", "The magnetic orders were compared without spin–orbit coupling, which is strong on Ir, and can change which is lowest.", "r²SCAN+rVV10 can choose the wrong magnetic order, or give one to a crystal that really has none."], "caution": "The crystal's structure or ground state is in some doubt; see the notes after the results.", "values": {"sites": {"Ir": {"isomer_shift_mm_per_s": -1.08, "quadrupole_splitting_mm_per_s": 4.49, "Vzz_1e21_V_per_m2": 25.5, "asymmetry": 0.96, "Vzz_axis": "at 51° to its shortest bond (to Br)", "contact_hyperfine_field_T": null}}}, "structure": {"cell": {"a": 14.001, "b": 11.053, "c": 6.411, "beta": 113.9}, "sites": [["Ir", "2a", 0, 0, 0], ["Se", "4i", 0.2816, 0, 0.2743], ["Br", "4i", 0.1246, 0, 0.8116], ["Br", "4i", 0.3584, 0, 0.6825], ["Br", "8j", 0.1064, 0.1573, 0.2639], ["Br", "8j", 0.1252, 0.3366, 0.7917]], "relaxed_in": "r²SCAN+rVV10", "starting_structure": "a guess, made by putting other elements into another crystal's structure, and relaxing or resizing it with learned potentials"}, "ground_state": {"method": "r²SCAN+rVV10", "program": "dft", "energy_above_hull_meV_per_atom": 12, "magnetic_order": "ferromagnetic", "kind_of_order_is_decided_in_this_method": false}, "notes_on_the_results": {"notes": ["The parameters are for atoms at rest. Velocities are for the γ ray of 73 keV. The splitting has the sign of eQVzz, for the ground level's tabulated quadrupole moment Q of +751 mb (Stone, IAEA, INDC(NDS)-0833, 2021).", "At Ir the calculation gives a contact hyperfine field of −17.1 T, counted as positive along the crystal's net spin moment.", "By Löwdin's projections in the DFT code, Ir's d orbitals hold 7.58 electrons, and dxy + dx²−y² − (dxz + dyz)/2 − dz² is +0.34, with z along the axis of Vzz. These counts move charge from anions to cations, so they compare only between sites with like neighbours, and to about 0.03 electron. A positive imbalance makes Vzz more positive, but uneven p orbitals, which aren't counted, often outweigh it.", "The isomer shift is against Ir metal, from the density at the nucleus by a straight line that is fitted to the measured shifts of 7 sites. So few sites make the known error itself unsure, and five of them are complex ions, which we calculated in salts of our own choice.", "The remaining notes are on the crystal's structure and ground state.", "The magnetic order is undecided, since the lowest states are too close to rank with confidence.", "We don't give the band gap with spin–orbit coupling, which is in doubt."]}, "run_times": {"this_property": ["r²SCAN+rVV10 single point with electric field gradients (15 atoms, 432 k-points, spin-polarised): 2.9 min on 16 vCPUs (Intel Xeon).", "r²SCAN+rVV10 single point with electric field gradients on a coarser k-mesh as a check (15 atoms, 245 k-points, spin-polarised): 78 s on 16 vCPUs (Intel Xeon).", "r²SCAN+rVV10 single point (15 atoms, 256 k-points, spin-polarised): 1.9 min on 16 vCPUs (Intel Xeon).", "Together these used 97 vCPU-minutes."]}}